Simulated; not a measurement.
{"material": "amorphous SiO₂/largely crystalline HfO₂ with an oxide layer of 75% Pb and 25% Ta", "family": "dipole layers between amorphous silica and largely crystalline hafnia", "design": {"dopant": "Pb", "codopant": "Ta", "share": 25}, "added_cations_1e14_per_cm2": {"Pb": 5.44, "Ta": 1.81}, "method": "Learned potentials made this structure. NEP89 quenched the two films, and PET-MAD relaxed them, and then, with every mass set to 25 u, melted the middle of the stack at 5000 K, held it at 3200 K for 4.5 ps, cooled it to 1400 K in 9 ps and then to 100 K, and relaxed it. r²SCAN at 500 eV (PAW, Γ point, dipole correction) then relaxed it for up to 12 steps, towards 0.12 eV/Å. Atoms tagged 0 stayed where the potentials put them, and those tagged 2 moved as one body. The undoped stacks' and crystalline oxides' values were calculated beforehand in the DFT code, with the same PAW files. A threshold shift is the vacuum step of a blank, which is the same stack with a layer of HfO₂, less this stack's.", "check_against_measurements": "This method missed its check: for six elements, differences between mean shifts were 0.32 V off, where 0.25 was allowed and predicting no change gives 0.44. That supports a large change's direction, and not its size. The other quantities are unchecked. No measured shift was compared for Pb.", "limits": "There is no silicon channel, gate metal or fixed charge, and the layer was put at the interface by hand. The potentials have no explicit long-range electrostatics. PET-MAD's energies favour large dipoles more than r²SCAN's do, so it probably exaggerates differences between layers. The slab's free faces can set its gap. The melt's height is fixed by an assumed volume for each oxide, which the added thickness mostly repeats.", "note": "This is one small glass. Its step scatters from glass to glass by 0.6 to 1.2 V, depending on the layer, so only the mean of many is a prediction. A state's shares are as the DFT code divides it among the atoms, and another division would give other shares.", "zero_of_the_shifts": "The blank only adds HfO₂ to HfO₂, which should shift nothing, yet its vacuum step lies 0.26 ± 0.05 V from that of the stack with no layer, for an unknown cause. So the zero of these shifts is unsure by about that much, and those from the blank were mostly more negative than the measured ones.", "threshold_shift_of_all_cells_V": {"mean": -0.718, "standard_error": 0.073, "cells": 128, "mean_from_the_stack_with_no_layer": -0.453}, "r2SCAN": {"vacuum_step_hafnia_less_silica_eV": -1.041, "slab_gap_eV": 3.124, "highest_filled_state_shares": {"Si": 0.05, "O": 0.94, "Hf": 0.0, "Ta": 0.0, "Pb": 0.01}, "lowest_empty_state_shares": {"Si": 0.01, "O": 0.42, "Hf": 0.08, "Ta": 0.03, "Pb": 0.45}, "threshold_shift_V": -0.586, "largest_force_left_eV_per_angstrom": 0.118, "dopants": {"Pb": {"effective_coordination_number": 3.87, "oxygen_bond_angstrom": 2.387, "share_of_its_oxygens_on_Si": 0.55, "share_of_its_oxygens_on_Hf": 0.35}, "Ta": {"effective_coordination_number": 4.75, "oxygen_bond_angstrom": 1.91, "share_of_its_oxygens_on_Si": 0.22, "share_of_its_oxygens_on_Hf": 0.56}}, "Si_O_Si_bridges": 44, "oxygens_on_one_Si": 8, "O_O_bonds": 0}, "structure_from_the_learned_potentials": {"cell_angstrom": [10.5, 10.5, 30.0], "elements": "Si Si O O Si O O Si O Si Si Si O O O O Si Si O O O O Si O O O O O Si O Si O O O O O Si O Si O Si O O O O O O O O O Si O Si Si Si Si O Si O O O O O Si Si O O O O O O Si O O O O O O Hf O O O O O Hf O O Hf O Hf O O Hf O O O Hf Hf O Hf Hf O O Hf O O O O Hf Hf O Hf Hf Hf O O O O Hf O O O O O O O Hf O Hf Hf O O Hf O O O O Hf Hf Hf O Hf O O Ta Pb Ta O Pb Pb Pb O O O O Pb O O O O O O Pb", "tags": "1001111011100101110100101010010110101001110001111110100011100001001110101122122121122222211111211212222112122221212111122211111121222121212111221111111111111111111", "positions_angstrom": [[6.745, 3.957, 13.394], [10.06, 7.42, 6.466], [2.42, 7.739, 7.604], [3.448, 8.105, 9.961], [9.108, 6.843, 14.434], [0.654, 3.338, 9.729], [6.11, 5.656, 10.258], [6.4, 3.985, 7.012], [5.56, 9.857, 10.731], [2.255, 1.12, 12.139], [7.928, 2.255, 11.569], [7.18, 6.887, 6.159], [9.618, 8.591, 7.518], [1.266, 10.408, 12.581], [2.889, 2.609, 8.528], [0.588, 9.66, 10.124], [0.383, 3.23, 11.325], [7.394, 4.745, 9.774], [6.654, 5.325, 6.07], [0.12, 4.711, 11.904], [2.307, 5.9, 5.808], [6.117, 7.909, 5.429], [4.853, 5.167, 11.197], [0.992, 3.598, 7.002], [4.07, 4.152, 10.214], [8.722, 7.001, 5.6], [9.419, 6.792, 12.801], [6.251, 1.048, 8.576], [8.091, 9.01, 7.882], [3.506, 0.867, 13.15], [3.432, 8.661, 8.454], [2.488, 0.91, 10.568], [7.516, 7.083, 14.548], [0.709, 1.144, 8.45], [8.05, 4.712, 12.781], [4.889, 4.062, 7.582], [9.192, 5.474, 11.927], [2.571, 5.163, 8.283], [4.986, 8.916, 6.054], [1.478, 7.888, 11.775], [1.617, 0.181, 9.396], [10.085, 7.999, 15.039], [0.806, 8.001, 5.562], [0.138, 6.085, 7.226], [6.625, 2.439, 6.431], [5.241, 9.756, 14.388], [7.59, 0.812, 10.994], [9.555, 9.33, 12.392], [9.544, 2.357, 11.653], [8.68, 5.569, 10.37], [3.093, 7.753, 11.486], [2.778, 10.134, 8.447], [0.495, 9.235, 11.7], [1.266, 2.675, 8.337], [3.678, 4.028, 8.648], [6.469, 0.862, 6.951], [3.807, 6.304, 11.722], [3.754, 9.85, 13.757], [7.306, 3.324, 10.54], [7.447, 4.266, 8.211], [7.717, 10.283, 6.895], [4.834, 8.659, 7.66], [3.55, 8.438, 5.367], [6.652, 0.072, 9.853], [1.484, 5.181, 7.057], [7.299, 7.582, 7.645], [1.57, 2.587, 12.249], [7.786, 9.474, 9.371], [9.708, 5.52, 15.203], [5.354, 0.035, 6.026], [3.768, 8.724, 12.594], [2.321, 7.546, 5.989], [7.939, 9.673, 19.027], [6.511, 4.224, 14.952], [3.648, 4.438, 24.582], [6.094, 7.933, 24.629], [7.828, 0.967, 20.932], [6.413, 6.181, 22.817], [7.53, 0.933, 23.097], [1.138, 4.507, 17.068], [3.692, 6.178, 22.621], [5.114, 4.412, 20.78], [2.627, 6.148, 19.022], [8.947, 9.68, 22.62], [7.531, 4.432, 23.103], [8.901, 7.933, 24.578], [3.647, 0.934, 24.572], [2.282, 7.93, 23.099], [6.089, 0.928, 24.622], [1.291, 4.508, 19.174], [5.113, 1.019, 20.682], [2.704, 2.652, 18.869], [9.265, 9.675, 20.504], [7.872, 6.1, 18.944], [8.895, 0.935, 24.574], [7.807, 4.46, 21.0], [1.312, 7.881, 19.286], [10.195, 6.18, 24.206], [7.872, 2.805, 19.0], [2.282, 4.432, 23.103], [4.947, 9.678, 24.201], [6.412, 2.683, 22.815], [1.167, 9.681, 22.819], [6.594, 4.468, 19.392], [5.475, 9.713, 19.052], [6.092, 4.428, 24.633], [0.124, 6.247, 18.936], [8.941, 2.686, 22.621], [4.944, 6.179, 24.209], [2.279, 0.933, 23.102], [3.692, 2.689, 22.623], [9.212, 6.211, 20.482], [7.533, 7.93, 23.103], [3.956, 2.702, 20.511], [1.163, 6.18, 22.812], [10.338, 7.921, 20.771], [5.399, 6.115, 18.873], [7.794, 7.889, 20.911], [9.232, 2.707, 20.501], [8.899, 4.438, 24.579], [3.695, 9.678, 22.617], [1.162, 2.681, 22.812], [2.556, 0.947, 20.909], [2.582, 7.984, 20.909], [0.13, 2.679, 18.893], [2.557, 4.368, 20.91], [1.263, 0.98, 19.276], [5.101, 7.898, 20.665], [10.194, 9.68, 24.208], [3.989, 6.167, 20.472], [0.844, 7.928, 24.629], [0.838, 0.933, 24.63], [4.944, 2.681, 24.208], [2.671, 9.483, 14.925], [0.842, 4.429, 24.629], [7.716, 9.983, 14.871], [3.651, 7.932, 24.571], [4.056, 9.708, 20.514], [10.193, 2.681, 24.206], [6.579, 7.938, 19.192], [5.349, 2.778, 18.787], [6.659, 0.918, 19.228], [6.418, 9.679, 22.809], [8.941, 6.183, 22.62], [6.31, 9.951, 16.088], [4.023, 2.516, 16.986], [2.609, 9.811, 16.857], [2.804, 9.764, 18.878], [9.722, 3.621, 16.517], [1.398, 6.373, 15.645], [5.786, 6.305, 15.512], [1.784, 8.101, 17.184], [1.524, 0.766, 17.064], [4.338, 0.106, 16.699], [0.266, 9.686, 19.031], [9.931, 10.16, 14.589], [6.8, 0.897, 17.135], [6.412, 8.311, 17.001], [7.148, 2.407, 13.004], [10.327, 4.454, 20.664], [5.425, 4.47, 12.549], [10.333, 0.971, 20.742], [6.998, 9.092, 12.474]]}, "structure_after_r2SCAN": {"cell_angstrom": [10.5, 10.5, 30.0], "elements": "Si Si O O Si O O Si O Si Si Si O O O O Si Si O O O O Si O O O O O Si O Si O O O O O Si O Si O Si O O O O O O O O O Si O Si Si Si Si O Si O O O O O Si Si O O O O O O Si O O O O O O Hf O O O O O Hf O O Hf O Hf O O Hf O O O Hf Hf O Hf Hf O O Hf O O O O Hf Hf O Hf Hf Hf O O O O Hf O O O O O O O Hf O Hf Hf O O Hf O O O O Hf Hf Hf O Hf O O Ta Pb Ta O Pb Pb Pb O O O O Pb O O O O O O Pb", "tags": "1001111011100101110100101010010110101001110001111110100011100001001110101122122121122222211111211212222112122221212111122211111121222121212111221111111111111111111", "positions_angstrom": [[6.739, 4.046, 13.425], [10.06, 7.42, 6.466], [2.42, 7.739, 7.604], [3.48, 8.058, 9.927], [9.397, 6.918, 14.419], [0.644, 3.337, 9.732], [6.113, 5.628, 10.243], [6.4, 3.985, 7.012], [5.564, 9.831, 10.7], [2.366, 1.209, 12.023], [7.942, 2.259, 11.616], [7.18, 6.887, 6.159], [9.618, 8.591, 7.518], [1.479, 10.434, 12.506], [2.889, 2.609, 8.528], [0.679, 9.603, 10.1], [0.373, 3.232, 11.332], [7.417, 4.745, 9.778], [6.654, 5.325, 6.07], [0.079, 4.7, 11.92], [2.307, 5.9, 5.808], [6.117, 7.909, 5.429], [4.867, 5.132, 11.186], [0.992, 3.598, 7.002], [4.075, 4.121, 10.208], [8.722, 7.001, 5.6], [9.482, 6.882, 12.737], [6.251, 1.048, 8.576], [8.091, 9.01, 7.882], [3.783, 1.01, 12.776], [3.432, 8.661, 8.454], [2.452, 1.023, 10.453], [7.833, 7.091, 14.712], [0.709, 1.144, 8.45], [8.007, 4.857, 12.81], [4.889, 4.062, 7.582], [9.187, 5.529, 11.932], [2.571, 5.163, 8.283], [4.986, 8.916, 6.054], [1.592, 7.886, 11.816], [1.614, 0.184, 9.362], [10.336, 8.157, 14.943], [0.806, 8.001, 5.562], [0.138, 6.085, 7.226], [6.625, 2.439, 6.431], [5.588, 9.928, 14.013], [7.57, 0.826, 11.028], [9.741, 9.417, 12.379], [9.567, 2.322, 11.696], [8.683, 5.604, 10.366], [3.191, 7.737, 11.464], [2.778, 10.134, 8.447], [0.659, 9.244, 11.685], [1.266, 2.675, 8.337], [3.678, 4.028, 8.648], [6.469, 0.862, 6.951], [3.831, 6.268, 11.71], [4.095, 10.026, 13.418], [7.382, 3.333, 10.557], [7.447, 4.266, 8.211], [7.717, 10.283, 6.895], [4.834, 8.659, 7.66], [3.55, 8.438, 5.367], [6.647, 0.081, 9.865], [1.484, 5.181, 7.057], [7.299, 7.582, 7.645], [1.602, 2.625, 12.244], [7.815, 9.507, 9.368], [10.192, 5.641, 15.021], [5.354, 0.035, 6.026], [3.934, 8.717, 12.495], [2.321, 7.546, 5.989], [8.615, 10.286, 18.514], [6.406, 4.348, 14.965], [4.381, 5.074, 24.1], [6.826, 8.568, 24.148], [8.528, 1.578, 20.424], [7.146, 6.816, 22.336], [8.262, 1.568, 22.616], [1.951, 4.99, 16.64], [4.425, 6.813, 22.14], [5.843, 5.056, 20.267], [3.31, 6.782, 18.544], [9.679, 10.316, 22.139], [8.263, 5.068, 22.622], [9.633, 8.569, 24.097], [4.38, 1.569, 24.091], [3.014, 8.566, 22.618], [6.821, 1.564, 24.141], [2.005, 5.108, 18.715], [5.828, 1.664, 20.185], [3.334, 3.285, 18.489], [9.937, 10.305, 20.031], [8.521, 6.769, 18.522], [9.627, 1.57, 24.092], [8.52, 5.066, 20.499], [1.971, 8.481, 18.865], [10.927, 6.816, 23.725], [8.537, 3.4, 18.496], [3.014, 5.068, 22.622], [5.679, 10.314, 23.72], [7.144, 3.318, 22.334], [1.899, 10.317, 22.338], [7.304, 5.071, 18.88], [6.133, 10.351, 18.575], [6.825, 5.063, 24.152], [0.802, 6.844, 18.463], [9.673, 3.322, 22.14], [5.676, 6.815, 23.728], [3.011, 1.568, 22.62], [4.424, 3.324, 22.141], [9.912, 6.818, 20.009], [8.266, 8.566, 22.621], [4.664, 3.333, 20.019], [1.895, 6.816, 22.331], [11.024, 8.531, 20.323], [6.06, 6.671, 18.241], [8.51, 8.564, 20.445], [9.9, 3.33, 20.022], [9.631, 5.074, 24.098], [4.427, 10.314, 22.135], [1.894, 3.317, 22.33], [3.29, 1.546, 20.457], [3.31, 8.612, 20.438], [0.765, 3.284, 18.412], [3.292, 5.038, 20.443], [1.951, 1.619, 18.872], [5.814, 8.48, 20.14], [10.926, 10.316, 23.727], [4.678, 6.777, 19.98], [1.576, 8.564, 24.148], [1.57, 1.568, 24.149], [5.676, 3.317, 23.726], [3.022, 9.86, 14.629], [1.574, 5.064, 24.148], [8.011, 10.288, 14.348], [4.383, 8.567, 24.09], [4.746, 10.339, 20.036], [10.925, 3.317, 23.724], [7.291, 8.579, 18.732], [6.006, 3.409, 18.266], [7.326, 1.546, 18.715], [7.15, 10.315, 22.328], [9.673, 6.818, 22.139], [6.686, 10.447, 15.662], [4.736, 3.146, 16.379], [3.075, 10.416, 16.465], [3.462, 10.4, 18.421], [10.787, 3.667, 16.047], [1.828, 6.886, 15.287], [5.971, 6.758, 15.7], [2.266, 8.702, 16.804], [2.042, 1.42, 16.646], [4.818, 0.658, 16.146], [0.943, 10.318, 18.623], [10.219, 10.323, 14.489], [7.338, 1.408, 16.599], [6.865, 8.855, 16.609], [7.191, 2.501, 13.052], [11.038, 5.056, 20.196], [5.419, 4.423, 12.524], [11.037, 1.622, 20.314], [7.323, 9.003, 12.364]]}, "run_times": ["melt and quench of 2 cells with the learned potential PET-MAD, 64 runs (163 atoms): 2,686 to 6,185 s each on 4 vCPUs (AMD EPYC).", "r²SCAN relaxation, 128 runs (163 atoms): 104 to 767 s each on 16 vCPUs (AMD EPYC, Intel Xeon).", "HSE06 single point, 4 runs (163 atoms): 394 to 766 s each on 16 vCPUs (AMD EPYC, Intel Xeon)."]}